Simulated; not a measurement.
{"formula": "ZnPtTaO6", "space_group": "P4_2nm", "property": "magnetocrystalline anisotropy and orbital moments", "method": {"name": "r²SCAN with spin–orbit coupling, by second variation with a local stand-in for r²SCAN's exchange–correlation kernel in the spins' response", "program": "dft", "known_error": "On 20 ferromagnetic metals in our tests, given their measured structures and orders, it had the measured easy direction for 15 and the anisotropy constant within a factor of two for 10, but another order can reverse its sign."}, "notes": ["These values belong to the calculated collinear order, which may well not be the real one, and another order would have others.", "The finest k-mesh has 1,728 points, with 117 empty bands and a smearing of 0.1 eV.", "An element's sites are numbered as they come in the structure.", "The remaining notes are on the crystal's structure and ground state.", "Without a U, r²SCAN can turn an insulating oxide or halide with moments into a metal.", "r²SCAN can give a metal moments that are too large, or that the real one lacks, and can choose the wrong order."], "caution": "The crystal's structure or ground state is in some doubt; see the notes after the results.", "values": {"anisotropy_constant_MJ_per_m3": null}, "structure": {"cell": {"a": 4.664, "c": 9.258}, "sites": [["Zn", "2a", 0, 0, 0], ["Pt", "2a", 0, 0, 0.3328], ["Ta", "2a", 0, 0, 0.6691], ["O", "4c", 0.1889, 0.1889, 0.5008], ["O", "4c", 0.1982, 0.1982, 0.1735], ["O", "4c", 0.205, 0.205, 0.8243]], "relaxed_in": "r²SCAN", "starting_structure": "a calculated one from the Alexandria database"}, "ground_state": {"method": "r²SCAN", "program": "dft", "energy_above_hull_meV_per_atom": 91, "magnetic_order": "ferromagnetic"}, "notes_on_the_results": {"notes": ["None of the figures below is given as a value, since it is an oxide or a halide that comes out as a metal, which is often false and then spoils the anisotropy.", "Spin–orbit coupling is added to the collinear state by second variation. In r²SCAN the spin moments within atomic spheres are Pt 0.27, O1 0.07, O2 0.11, O3 0.10 μB. The net spin moment gives μ₀M = 0.11 T.", "The spins come out lying in the plane at right angles to c. Along c they cost 4.12 meV per magnetic atom more, so K = −6.56 MJ/m³, to within about 0.97 from the k-points and their smearing.", "Orbital moments within atomic spheres, in second variation, with the spins along c and then along [110], and positive where parallel to the atom's spin: Zn −0.004 and −0.003; Pt 0.104 and 0.099; Ta −0.003 and 0.000; O1 0.016 and 0.006; O2 0.014 and 0.004; O3 0.009 and 0.018 μB.", "The remaining notes are on the crystal's structure and ground state.", "Spin–orbit coupling takes the ground state's density of states at the Fermi level from 0.30 to 0.55 per eV per atom. So large a change may come from a sharp peak, and is then unreliable.", "Spin–orbit coupling takes the ground state's largest spin moment from 0.28 to 0.15 μB."]}, "run_times": {"this_property": ["r²SCAN single point with force-theorem magnetic anisotropy, 2 runs (18 atoms, 216 k-points, spin-polarised): 65 s and 3.1 min (1,728-point k-mesh for the non-self-consistent bands) on 16 vCPUs (AMD EPYC).", "pymatgen, Ewald sums of magnetic dipoles: 1 s on 4 vCPUs (AMD EPYC).", "Together these used 67 vCPU-minutes."]}}